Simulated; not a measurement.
{"formula": "Sr3LaCd4", "space_group": "P4/mmm", "property": "relaxed structure and formation energy", "method": {"name": "r²SCAN", "program": "dft", "known_error": "On alloys and other crystals with few anions or none in our tests, it missed measured formation enthalpies by 0.05 eV per atom and volumes by 1.5% on average. Its competing phases and elements may have used any of our builds. Put on one zero, their energies agreed within 0.13 meV per atom in nine of ten, but about one magnetic run in fifty ended in another state."}, "notes": ["A learned potential took the relaxation's first steps, and DFT finished it. No distortion of lower symmetry was looked for, except any that an order of spins or orbitals brings, so the crystal may be unstable against one.", "The hull is built from a list of measured and predicted phases of these elements, in the same method. Most of those were relaxed by a learned potential and then loosely by DFT, which in a few left the potential's cell as it was.", "The states at the Fermi level are averaged over about 0.1 eV.", "A label such as Sr1 counts that element's sites, in the structure's order.", "The formation energy is relative to fcc Sr (ferromagnetic in r²SCAN, unlike the real metal; the moments lower that metal by about 8 meV per Sr atom), double hcp La and hcp Cd.", "Our list of phases has no other structure of this formula, so none was compared."], "caution": "Some of these results are doubtful; see the notes after them.", "values": {"formation_energy_eV_per_atom": -0.351, "energy_above_hull_meV_per_atom": 2, "cohesive_energy_eV_per_atom": 2.05, "band_gap_eV": 0.0, "states_at_fermi_level_per_eV_per_atom": 0.69, "unenhanced_sommerfeld_coefficient_mJ_per_K2_per_mol_of_atoms": 1.63, "density_g_per_cm3": 5.48, "volume_Å3_per_atom": 32.25, "magnetic_order": "ferromagnetic", "kind_of_order_is_decided_in_this_method": false, "net_moment_μB_per_formula_unit": 0.34, "dimensions_of_bonding": 3, "is_polar": false, "nearest_neighbours_Å": {"La–Cd": 3.4, "Sr–Cd": 3.48}, "neighbours": {"Sr1": "8 Cd at 3.48 Å and 6 Sr (4 at 4.01 and 2 at 4.06 Å)", "Sr2": "8 Cd (4 at 3.50 and 4 at 3.52 Å), 1 La at 3.97 Å and 5 Sr (4 at 4.01 and 1 at 4.06 Å)", "La": "8 Cd at 3.40 Å, 2 Sr at 3.97 Å and 4 La at 4.01 Å", "Cd1": "8 Sr (4 at 3.48 and 4 at 3.50 Å)", "Cd2": "4 La at 3.40 Å, 4 Sr at 3.52 Å and 1 Cd at 3.75 Å"}, "lowest_mixture_of_other_formulas": [{"formula": "Sr5LaCd6", "space_group": "Cmmm", "share_of_atoms": 0.75, "formation_energy_eV_per_atom": -0.35, "structure_is_from": "Alexandria"}, {"formula": "SrLaCd2", "space_group": "P4/mmm", "share_of_atoms": 0.25, "formation_energy_eV_per_atom": -0.363, "structure_is_from": "Alexandria"}], "energy_above_that_mixture_meV_per_atom": 2}, "structure": {"cell": {"a": 4.007, "c": 16.068}, "sites": [["Sr", "1a", 0, 0, 0], ["Sr", "2g", 0, 0, 0.2528], ["La", "1b", 0, 0, 0.5], ["Cd", "2h", 0.5, 0.5, 0.1253], ["Cd", "2h", 0.5, 0.5, 0.3833]], "relaxed_in": "r²SCAN", "before_relaxation": {"source": "a calculated one from the Alexandria database", "space_group": "P4/mmm", "cell": {"a": 4.014, "c": 16.219}, "sites": [["Sr", "1a", 0, 0, 0], ["Sr", "2g", 0, 0, 0.2543], ["La", "1b", 0, 0, 0.5], ["Cd", "2h", 0.5, 0.5, 0.1273], ["Cd", "2h", 0.5, 0.5, 0.3846]]}}, "notes_on_the_results": {"notes": ["The relaxed crystal is itself among the listed phases, one from Alexandria.", "The magnetic order is undecided, since a rougher run with opposed spins, which are slight within the atomic spheres, ended near or below parallel spins and wasn't followed up. DFT often gives a metal weak moments that the real one lacks, so this one's may not be real."]}, "run_times": {"relaxation_and_ground_state": ["The learned potential PET-MAD, first guess at the structure, which DFT may not use (8 atoms): 9 s on 4 vCPUs (Intel Xeon).", "r²SCAN single point, 8 runs: from 6 s (8 atoms, 144 k-points, light settings) to 22 s (8 atoms, 324 k-points, spin-polarised) on 4 vCPUs (AMD EPYC), summing to 1.8 min.", "r²SCAN single point, 2 runs (16 atoms, 72 k-points, spin-polarised, light settings): 8 to 9 s each on 16 vCPUs.", "r²SCAN relaxation (8 atoms, 196 k-points, spin-polarised, 4 steps): 11 s on 16 vCPUs (AMD EPYC).", "r²SCAN single point with band energies (8 atoms, 324 k-points, bands at 103 k-points, spin-polarised): 24 s on 16 vCPUs (Intel Xeon).", "Together these used 21 vCPU-minutes."]}}